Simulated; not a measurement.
{"formula": "SrCa2Te3", "space_group": "P-3m1", "property": "effective masses", "method": {"name": "r²SCAN+rVV10 without spin–orbit coupling or phonons, as the bare bands' conductivity masses, averaged over each edge's carriers at 300 K", "program": "The DFT code and BoltzTraP2 26.3.1", "known_error": "In our tests against HSE06 with spin–orbit coupling, r²SCAN's mean masses were 8% off for the electrons of 12 semiconductors and 13% off for the holes of nine, which were mostly too light."}, "notes": ["A carrier's mass is the harmonic mean over directions.", "The distance to the next band is the least at one k-point, among the states within 0.1 eV of the edge.", "Spin–orbit coupling on its heavy atoms can change the masses markedly.", "The remaining notes are on the crystal's structure and ground state.", "The gap in r²SCAN+rVV10 is typically 20 to 30% too narrow, by our tests.", "With spin–orbit coupling a gap in r²SCAN+rVV10 is usually too narrow, so it needn't be nearer the real one than the gap without."], "structure": {"cell": {"a": 4.564, "c": 11.18}, "sites": [["Sr", "1a", 0, 0, 0], ["Ca", "2d", "1/3", "2/3", 0.3384], ["Te", "1b", 0, 0, 0.5], ["Te", "2d", "1/3", "2/3", 0.8222]], "relaxed_in": "r²SCAN+rVV10", "starting_structure": "a calculated one from the Open Quantum Materials Database"}, "values": {"electron_mass_mₑ": 0.36, "electron_density_of_states_mass_mₑ": 0.94, "effective_density_of_conduction_states_at_300_K_per_cm3": 2.3e+19, "conduction_bottom_at": "M", "distance_to_the_next_conduction_band_eV": 1.37, "hole_mass_mₑ": 0.61, "hole_masses_by_direction_mₑ": {"in the ab plane": 0.64, "along c": 0.57}, "hole_density_of_states_mass_mₑ": 0.84, "effective_density_of_valence_states_at_300_K_per_cm3": 1.9e+19, "valence_top_at": "Γ", "distance_to_the_next_valence_band_eV": 0.0}, "ground_state": {"method": "r²SCAN+rVV10", "program": "dft", "energy_above_hull_meV_per_atom": 6, "magnetic_order": "none"}, "run_times": {"this_property": ["r²SCAN+rVV10 single point with band energies (6 atoms, 50 k-points, bands at 31 k-points): 11 s on 4 vCPUs (AMD EPYC).", "r²SCAN+rVV10 single point with band energies, 5 runs (6 atoms, 50 k-points): from 8 s (bands at 167 k-points) to 10 s (bands at 320 k-points) on 16 vCPUs (AMD EPYC), summing to 43 s.", "BoltzTraP2, band interpolation and Boltzmann transport (6 atoms, 5 bands, 668 irreducible k-points): 23 s on 4 vCPUs (AMD EPYC).", "Together these used 14 vCPU-minutes."]}}